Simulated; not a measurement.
{"formula": "Sc2Co2Sn", "space_group": "C2/c", "property": "magnetic ground state among collinear orders", "method": {"name": "r²SCAN", "program": "dft", "known_error": "On metals of V to Ni other than oxides and halides in our tests, it told rightly whether a magnet has a net moment or is an antiferromagnet in 82 of 96, made strong magnets' net moments 14% too large on average, and gave moments to 13 of 22 that have no magnetic order. Its competing phases and elements may have used any of our builds. Put on one zero, their energies agreed within 0.13 meV per atom in nine of ten, but about one magnetic run in fifty ended in another state."}, "notes": ["The moments are spins alone, and a site's is that within a sphere whose radius is about 0.4 of its atom's shortest bond.", "The values with spin–orbit coupling rest on a further run, with no atom moved and the spins started along c. All the others leave it out.", "r²SCAN puts the magnetic metals Cr, Fe and Co too low in energy beside many of their compounds, so one that has been made can seem unstable, most of all where that element is among its competing phases.", "Plain r²SCAN's moments in the antiferromagnetic metals that we tested were about right where the measured ones are large, but 1 to 2 μB too high where those are about 2 μB or less. Plain r²SCAN also gives moments, small or large, to many metals that have no magnetic order."], "caution": "Some of these results are doubtful; see the notes after them.", "values": {"magnetic_order": "antiferromagnetic", "kind_of_order_is_decided_in_this_method": true, "net_moment_μB_per_formula_unit": 0.0, "site_moments_μB": {"Sc": [0.14, -0.14], "Co": [1.23, -1.23]}, "with_spin_orbit": {"sizes_of_spin_moments_μB": {"Co": 1.23}}, "without_it_on_the_same_k_points": {"sizes_of_spin_moments_μB": {"Co": 1.23}}, "list_of_orders": [{"order": "the ground state's order (spins opposed in none of the Co–Co pairs at 2.18 Å, none at 3.11 Å and all at 4.04 Å)", "energy_meV_per_magnetic_atom": -21}, {"order": "spins opposed in none of the Co–Co pairs at 2.18 Å, all at 3.11 Å and all at 4.04 Å", "energy_meV_per_magnetic_atom": -3.9}, {"order": "parallel spins", "energy_meV_per_magnetic_atom": 0}, {"order": "spins opposed in none of the Co–Co pairs at 2.18 Å, all at 3.11 Å and none at 4.04 Å", "energy_meV_per_magnetic_atom": 4.2}]}, "structure": {"cell": {"a": 9.232, "b": 5.151, "c": 7.561, "beta": 105.77}, "sites": [["Sc", "8f", 0.1498, 0.1589, 0.1486], ["Co", "8f", 0.1467, 0.3491, 0.5024], ["Sn", "4e", 0, 0.6685, 0.25]], "relaxed_in": "r²SCAN", "starting_structure": "a calculated one from the Alexandria database"}, "ground_state": {"method": "r²SCAN", "program": "dft", "energy_above_hull_meV_per_atom": 94}, "notes_on_the_results": {"notes": ["By their coarse meshes of k-points, the list's energies can be several meV off.", "Spins are parallel out to 3.11 Å, and opposed in all of the Co–Co pairs at 4.04 Å and in all at 4.09 Å. The spins form alternating (001) layers, 3.6 Å apart.", "This is the lowest state found from 12 collinear starts. The list's distances and energies, per Co, are from rougher runs with fewer k-points, on the structure relaxed from parallel spins. With the two compared states relaxed and with the full k-points, this state lies 25 meV per Co below parallel spins. The list leaves out further states, from +4.8 up."]}}